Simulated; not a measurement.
{"formula": "TlPt2Se3", "space_group": "P-3m1", "property": "point defect", "of": {"defect": "Se vacancy"}, "method": {"name": "DD-RSH-CAM supercell at one k-point, with the atoms held where r²SCAN left them after a search in PBEsol, and corrected for its size", "program": "VASP 6.6.1, with our DFT code for the band gap and the permittivities, our DFT code for the step to the valence-band top, and pydefect 0.10.1 for the correction", "known_error": "Seven anion vacancies' levels were 0.2 eV from measured ones on average. Any check of this hybrid's levels against measurement, here or in the notes, used r²SCAN's step from the supercell's highest filled level to the valence-band top. None was repeated with the hybrid's own step, which is used here. That step is calculated in our DFT code, and is taken to be the same in VASP."}, "notes": ["Charges from +2 to −2 were calculated, in a supercell of 48 atoms whose images lie 9.6 Å apart. There, at one mean-value k-point, away from Γ, VASP relaxed 14 defect structures with PBEsol, and then, with r²SCAN, the best at each charge that the defect held. A relaxation stops, often at its first step in the second functional, once it is predicted to gain under 4 meV more in the first or 8 meV in the second, and that gain is counted. One that runs out of steps may have up to 50 meV left. The size correction (after Kumagai and Oba) uses a static permittivity of 18 to 20 by axis."], "caution": "Some of these results are doubtful; see the notes after them.", "structure": {"cell": {"a": 7.465, "c": 6.019}, "sites": [["Tl", "2d", "1/3", "2/3", 0.3448], ["Pt", "1a", 0, 0, 0], ["Pt", "3e", 0.5, 0, 0], ["Se", "6i", 0.1695, 0.8305, 0.7916]], "relaxed_in": "r²SCAN", "starting_structure": "a calculated one from the Materials Project"}, "values": {"host_band_gap_eV": 0.92, "stable_charges": [0, -1, -2], "transition_levels": [{"charges": "0/-1", "above_valence_band_eV": 0.65, "below_conduction_band_eV": 0.27}, {"charges": "-1/-2", "above_valence_band_eV": 0.86, "below_conduction_band_eV": 0.06}]}, "ground_state": {"method": "r²SCAN", "program": "our DFT code", "energy_above_hull_meV_per_atom": 0, "magnetic_order": "none"}, "notes_on_the_results": {"notes": ["VASP then ran DD-RSH-CAM on four of the defect's structures and on the perfect cell, with the atoms held. Those are the states that were stable in r²SCAN or might become so, and the hybrid hasn't tested any other charge. The valence-band top is the perfect cell's highest level, moved by DD-RSH-CAM's own step from its k-point to the true top, and the gap of 0.9 eV is DD-RSH-CAM's by our DFT code. These values leave out spin–orbit coupling, which narrows the ground state's gap by 0.03 eV. The step from the perfect cell's highest filled level to the valence-band top is 0.39 eV, by two DD-RSH-CAM runs in our DFT code on r²SCAN's structures: the perfect supercell at its one k-point, and the crystal's own cell on a k-mesh. Having only one k-point shifts that level, usually downwards through the exact exchange, and counting the step from it cancels that error. DD-RSH-CAM's share of exact exchange falls from 100% at short range to 6% at long range, which is the inverse of the crystal's electronic permittivity, and is half way between at 0.4 Å. Where a band edge is made of d levels whose shell isn't full, DD-RSH-CAM's gap can be far too wide: by 1 to 3 eV in the monoxides from MnO to NiO (Liu et al., 2020, J. Phys.: Condens. Matter 32, 015502). In our tests it is 0.7 eV too wide in TiO₂, whose shell is empty, and in LiCoO₂, whose cobalt has no moment, it is 6.5 eV where HSE06 gives 4.2.", "As the Fermi level rises through the gap, the defect's charge goes from 0 to −1, then −2. (0/−1) lies 0.65 eV above the valence-band top and 0.27 eV below the conduction-band bottom. (−1/−2) lies 0.86 eV above the valence-band top and 0.06 eV below the conduction-band bottom. No positive state was found to be stable in the gap (though +1 misses by under 0.01 eV).", "Counting from the valence-band top, the study from r²SCAN's energies, in HSE06's gap of 1.0 eV, has (0/−1) at 0.71 eV; (−1/−2) at 0.89 eV. That puts (0/−1) 0.28 eV and (−1/−2) 0.10 eV below HSE06's conduction-band bottom. Not all of that study's levels are settled.", "At a charge of 0, its 3 nearest Pt (at first 2.48 to 2.53 Å away) move about 0.1 Å inwards. At a charge of −1, with one unpaired electron and 62% of the atoms' spin on one Pt and one Se, its 3 nearest Pt (at first 2.48 to 2.53 Å away) move by up to 0.2 Å inwards. At a charge of −2, its 3 nearest Pt (at first 2.48 to 2.53 Å away) move about 0.1 Å inwards.", "This method has missed carriers that trap themselves on low-spin Co in its oxides, so it may miss one on Pt here, and a level near a band edge may in truth be deeper. That near the conduction-band bottom, and at so high a charge, (−1/−2) may not lie in the gap at all, given the error of the correction for the cell's size.", "The charge −1 is stable by only 0.10 eV, which is within this method's error, so it may not be stable at all.", "The remaining notes are on the crystal's structure and ground state.", "Without spin–orbit coupling, a narrow gap in r²SCAN of a compound of Sb, Te, Hg or Tl can be too wide as well as too narrow."]}, "run_times": {"this_property": ["Our DFT code, r²SCAN DFPT permittivity and Born charges with their ground state (12 atoms, 5×5×5 k-mesh, 175-point k-mesh for the density and further k-points of its own for the field's response): 1.8 min on 16 vCPUs (AMD EPYC).", "Our DFT code, RPA@r²SCAN dielectric matrix at one q-point with its ground state (12 atoms, 9 k-points, 1,212 empty bands, 150 eV screening cutoff): 39 s on 16 vCPUs (AMD EPYC).", "Our DFT code, DD-RSH-CAM single point, 2 runs (12 atoms, 80 k-points): 82 to 87 s each on 16 vCPUs (AMD EPYC).", "Our DFT code, DD-RSH-CAM's screened stand-in single point with band energies (12 atoms, 80 k-points, bands at 7 k-points): 4.4 min on 16 vCPUs (AMD EPYC).", "Our DFT code, r²SCAN single point, 2 runs (12 atoms): 5 s (36 k-points) and 16 s (150 k-points) on 4 vCPUs.", "Our DFT code, HSE06 single point with band energies (12 atoms, 80 k-points, bands at 7 k-points): 3.2 min on 16 vCPUs (AMD EPYC).", "Our DFT code, HSE06 single point (12 atoms, 80 k-points): 78 s on 16 vCPUs (AMD EPYC).", "Our DFT code, r²SCAN single point with band energies (12 atoms, 80 k-points, bands at 4 k-points): 11 s on 4 vCPUs (AMD EPYC).", "Our DFT code, r²SCAN DFPT Γ-point phonons, permittivity and Born charges with their ground state (12 atoms, 5×5×5 k-mesh, 175-point k-mesh for the density and further k-points of its own for the field's response): 99 s on 16 vCPUs (AMD EPYC).", "pydefect, finite-size charge corrections, 17 runs: 2 to 3 s each on 4 vCPUs, summing to 40 s.", "Our DFT code, DD-RSH-CAM single point of the perfect supercell for the step to the valence-band top (48 atoms, 1 k-point): 22 s on 16 vCPUs (Intel Xeon).", "Our DFT code, DD-RSH-CAM single point with band edges for the step to the valence-band top (12 atoms, 64 k-points): 24 s on 16 vCPUs (Intel Xeon).", "Its runs, timed or not, include those on the perfect crystal, and the semilocal search for the defect's structures."]}}